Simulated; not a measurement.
{"formula": "Sb2S3", "space_group": "P2_1/m", "property": "Seebeck coefficient against doping and temperature", "of": {"carriers": "electrons"}, "method": {"name": "Boltzmann equation at a constant relaxation time, on r²SCAN's bands with spin–orbit coupling and without rVV10", "program": "The DFT code and BoltzTraP2 26.3.1", "known_error": "In our only tests with gaps over 1 eV in r²SCAN, on three oxides and TiCoSb, whose gaps reach 2.2 eV, it fell short of all 14 measured coefficients, typically by a third. Our checks add no k-points between the lines that a note describes, so a value can occasionally be off by several times what they show, above all where many bands cross near an edge, as in a supercell."}, "notes": ["Each mass is that of one parabolic band with as many electrons and the same conductivity or Seebeck coefficient. Those are of the electrons alone, and count the undoped crystal's own among them.", "The values without an axis are for grains of all orientations side by side. In so low a symmetry the axes are the conductivity's principal ones, which are found anew at each doping and temperature.", "While one sign of carrier conducts, the coefficient depends on how the relaxation time changes with energy, and not on its length. The second set of values has scattering in proportion to the density of states, which in doped crystals missed measurements by more, nearly always falling short, and sometimes had the wrong sign.", "The highest power factor is sought among the dopings of 10¹⁷ to 10²¹ per cm³ that give the coefficient the carriers' own sign, and leave the Fermi level within 0.5 eV of the gap.", "Doping only moves the Fermi level in the static crystal's bands, which is crude at 10²¹ per cm³. Phonon drag and polarons are left out, and whether the crystal can be so doped or so heated isn't calculated.", "The remaining notes are on the crystal's structure and ground state.", "Without spin–orbit coupling, a narrow gap in r²SCAN+rVV10 of a compound of Sb, Te, Hg or Tl can be too wide as well as too narrow."], "caution": "Some of these results are doubtful; see the notes after them.", "structure": {"cell": {"a": 7.884, "b": 3.828, "c": 8.368, "beta": 93.94}, "sites": [["Sb", "2e", 0.0416, 0.25, 0.199], ["Sb", "2e", 0.597, 0.25, 0.3232], ["S", "2e", 0.1519, 0.25, 0.6528], ["S", "2e", 0.6405, 0.25, 0.6173], ["S", "2e", 0.8145, 0.25, 0.975]], "relaxed_in": "r²SCAN+rVV10", "starting_structure": "a calculated one from the Alexandria database"}, "values": {"net_doping_per_cm3": [1e+18, 1e+19, 1e+20, 1e+21], "seebeck_coefficient_microvolt_per_K": {"300 K": [-495, -301, -132, -41], "600 K": [-601, -404, -217, -78], "900 K": [-609, -465, -273, -111]}, "seebeck_coefficient_with_scattering_by_density_of_states_microvolt_per_K": {"300 K": [-410, -221, -73, -12], "600 K": [-520, -323, -141, -27], "900 K": [-546, -386, -196, -51]}, "seebeck_coefficient_by_axis_microvolt_per_K": {"best conducting": {"300 K": [-508, -312, -138, -39], "600 K": [-607, -410, -220, -73], "900 K": [-599, -466, -273, -105]}, "second": {"300 K": [-490, -296, -126, -40], "600 K": [-594, -396, -209, -79], "900 K": [-614, -461, -270, -116]}, "third": {"300 K": [-472, -280, -126, -48], "600 K": [-598, -401, -219, -90], "900 K": [-636, -472, -281, -121]}}, "conductivity_over_relaxation_time_1e18_per_ohm_m_s": {"300 K": [0.082, 0.82, 7.4, 43], "600 K": [0.065, 0.65, 6.0, 40], "900 K": [0.056, 0.52, 5.0, 37]}, "conductivity_over_relaxation_time_by_axis_1e18_per_ohm_m_s": {"best conducting": {"300 K": [0.12, 1.2, 12, 71], "600 K": [0.1, 1.0, 9.6, 65], "900 K": [0.09, 0.83, 7.9, 59]}, "second": {"300 K": [0.085, 0.84, 7.4, 37], "600 K": [0.063, 0.63, 5.8, 36], "900 K": [0.053, 0.49, 4.6, 33]}, "third": {"300 K": [0.042, 0.41, 3.3, 20], "600 K": [0.03, 0.3, 2.7, 20], "900 K": [0.026, 0.24, 2.3, 18]}}, "undoped_seebeck_coefficient_microvolt_per_K": {"600 K": -133, "900 K": -111}, "undoped_seebeck_coefficient_with_scattering_by_density_of_states_microvolt_per_K": {"600 K": -272, "900 K": -209}, "undoped_seebeck_coefficient_by_axis_microvolt_per_K": {"best conducting": {"600 K": 33, "900 K": -35}, "second": {"600 K": -305, "900 K": -136}, "third": {"600 K": -594, "900 K": -414}}, "undoped_conductivity_over_relaxation_time_1e18_per_ohm_m_s": {"600 K": 0.00034, "900 K": 0.02}, "undoped_conductivity_over_relaxation_time_by_axis_1e18_per_ohm_m_s": {"best conducting": {"600 K": 0.00061, "900 K": 0.035}, "second": {"600 K": 0.00028, "900 K": 0.018}, "third": {"600 K": 0.00012, "900 K": 0.0073}}, "undoped_carriers_of_each_sign_per_cm3": {"600 K": 2900000000000000.0, "900 K": 2.2e+17}, "fermi_level_above_the_conduction_band_bottom_eV": {"300 K": [-0.07, -0.01, 0.07, 0.25], "600 K": [-0.22, -0.1, 0.03, 0.23], "900 K": [-0.4, -0.22, -0.04, 0.21]}, "conductivity_mass_in_electron_masses": {"300 K": [0.34, 0.35, 0.38, 0.66], "600 K": [0.43, 0.44, 0.47, 0.7], "900 K": [0.54, 0.54, 0.57, 0.77]}, "seebeck_mass_in_electron_masses": {"300 K": [1.0, 1.0, 1.1, 1.4], "600 K": [1.2, 1.2, 1.2, 1.3], "900 K": [1.2, 1.2, 1.3, 1.4]}, "highest_power_factor_over_relaxation_time_1e10_W_per_m_K2_s": {"300 K": 13, "600 K": 32, "900 K": 50}, "doping_at_that_power_factor_per_cm3": {"300 K": 9e+19, "600 K": 3e+20, "900 K": 5e+20}, "seebeck_coefficient_at_that_power_factor_microvolt_per_K": {"300 K": -137, "600 K": -150, "900 K": -159}, "gap_of_these_bands_eV": 1.08}, "ground_state": {"method": "r²SCAN+rVV10", "program": "dft", "energy_above_hull_meV_per_atom": 56, "magnetic_order": "none"}, "notes_on_the_results": {"notes": ["The undoped crystal's own electrons and holes change the coefficient by 10 μV/K or more up to 10¹⁸ per cm³ at 900 K, and the second set's often at heavier doping and lower temperature too. Those values hang on the gap, and on giving electrons and holes the same relaxation time. r²SCAN usually makes a gap too narrow.", "The bands have a gap of 1.08 eV, against a gap of 1.11 eV without spin–orbit coupling.", "Within 0.3 eV of their bottom, the conduction bands have minima at a point near k = (0.5, 0.25, −0.5) (2 valleys) and at a point near k = (0.17, 0, 0.25) (2 valleys, 0.02 eV higher). Here k is in the reciprocal axes of the conventional cell. Valleys with a barrier of under 15 meV between them count as one. Where two bands cross, the interpolation can make the crossing look like a valley.", "The sums count the calculated bands' states within 1.2 eV of the band edges, with BoltzTraP2's limit on the Fermi function's argument (fd._FD_XMAX) set to 60. For the second set, our script finds the mean squared velocity at each energy in bins of 0.005 meV, on up to eight randomly shifted k-meshes.", "BoltzTraP2 interpolated the bands from 1,710 k-points that symmetry leaves distinct, and misses further points near the edges by about 1 meV. The crystal's lattice planes lie up to 8.3 Å apart, so each k-point near a band edge was put on a line of 12 across the zone, at right angles to those planes. As a check, the sums were repeated with lines of half as many, and with a Fourier series that is smoother from one line to the next, each time with other random shifts. That changes the given tables of Seebeck coefficients and conductivities by 2% or less, with a coefficient's size taken as at least 86 μV/K and at most 500.", "The undoped values hang on the gap, and the coefficient above all on the assumption that electrons and holes have the same relaxation time. At 600 K they hold only for a perfect crystal, since a real one's defects can outnumber so few carriers. At 300 K so few carriers cross the gap that they aren't given.", "The remaining notes are on the crystal's structure and ground state.", "The crystal lies 56 meV per atom above another structure of this formula, one from the Materials Project in space group Pnma, whose strongest bonds, judged by their lengths, form chains."]}, "run_times": {"this_property": ["r²SCAN single point, 2 runs (10 atoms): 5 s (36 k-points) and 9 s (150 k-points) on 4 vCPUs (AMD EPYC).", "r²SCAN single point with band energies (10 atoms, 36 k-points, bands at 102 k-points): 8 s on 16 vCPUs (AMD EPYC).", "r²SCAN single point with band energies, 4 runs (10 atoms, 36 k-points): from 6 s (bands at 35 k-points) to 20 s (bands at 69 k-points) on 4 vCPUs (AMD EPYC), summing to 48 s.", "r²SCAN+SOC single point with band energies, 9 runs (10 atoms, 36 k-points): from 13 s (bands at 48 k-points) to 2.0 min (bands at 227 k-points) on 16 vCPUs, summing to 9.8 min.", "BoltzTraP2, band interpolation and Boltzmann transport, 3 runs (10 atoms, 9 bands): from 57 s to 80 s (both of those: 1,710 irreducible k-points) on 4 vCPUs (AMD EPYC), summing to 3.5 min.", "BoltzTraP2, band interpolation and search for valleys (10 atoms, 9 bands, 580 irreducible k-points): 18 s on 4 vCPUs (Intel Xeon).", "Together these used 3.0 vCPU-hours."]}}